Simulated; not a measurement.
{"film": "amorphous In–Ga–Zn oxide (In:Ga:Zn = 2:1:1)", "defect": "an oxygen vacancy", "method": "Plane-wave PAW DFT in VASP 6.6.1, with the potentials In_d, Ga_d_GW, Zn, O and H, at 450 eV, in a periodic amorphous cell of about 72 metal atoms, made self-consistent at the one k-point (¼, ¼, ¼). Each run begins with a rough one in PBEsol, which in a charged cell gives a BRMIX warning, as it starts from neutral atoms. Every run is a single point at a structure that r²SCAN relaxed in our DFT code, in a cell that a learned potential had quenched. A defect's structure is a minimum from a search about one site. It needn't be the lowest there, nor its charge the stable one. The cell has one defect for about 100 O, and a uniform background cancels any charge. Its O are matched to the perfect film's by the least movement, which also names any vacant site, and a distance from the defect is from the nearest of that site and its H. r²SCAN and LAK are meta-GGAs, and HSE06 is a screened hybrid. A hyperfine coupling, as ESR or ENDOR sees it, is between the cell's one unpaired electron and a nucleus, with the atoms at rest, scalar relativity and no spin–orbit coupling. It has an isotropic (Fermi contact) part and a dipolar one, and its principal values include both. The core's polarisation is included for O, and left out for the metals. The nuclear g-factors are 5.586 for ¹H, −0.758 for ¹⁷O, 1.231 for ¹¹⁵In, 1.344 for ⁶⁹Ga and 0.350 for ⁶⁷Zn, from PySCF's table. An atom's spin is that within its own sphere, so the atoms' spins add up to less than one, and H's small sphere holds only about 37% of a neutral H atom's. The spread is the share of the atoms over which the spin lies, by the participation ratio of their spins' sizes. The pattern's standard deviation is that in field of all the ESR lines together, resolved splittings included, from the couplings of all the cell's In, Ga and H, taken as those isotopes, over all directions, at a g of 2 and in a much greater field. It isn't one line's width, and where one nucleus gives most of it, ESR may see separate lines. In, Ga and Zn count as bonded to O within 2.65, 2.35 and 2.5 Å, and to H within 2.45, 2.2 and 2.25, and H to O within 1.3.", "film's_making": "The film is modelled by 8 cubic, periodic and stoichiometric cells of 171 atoms, with no surface and no hydrogen of their own. A learned potential cooled each from a melt, at 10 K/ps from 1,900 to 700 K, at no pressure. r²SCAN relaxed the cells to zero pressure, though a cube keeps a shear stress of about 1 GPa, and aged them: it put a vacancy (neutral, and +2) or a proton at each O, or a hydride beside each metal atom, relaxed, undid that and relaxed again, and kept any form that was over 0.04 eV lower with no O–O or metal–metal bond. A wider search can still find lower ones. A sputtered or ALD film isn't made so, and its structure may differ.", "known_errors": "Such a form is almost never the stable one, and many sites have none. Of about 2,100, 99% lay over the mean of the two neighbouring charges in HSE06, and a neutral H atom by 1.7 to 3.2 eV. In eight small radicals in r²SCAN, each element's largest principal values were on average within 3% of those of PySCF with all electrons. In another, whose spin lies in a p orbital of O, r²SCAN's isotropic part there was 50% too large, and HSE06's 4%. At a Zn with spin in its d shell, the core's term that is left out can exceed the isotropic coupling. In six defects' cells in r²SCAN, four k-points moved the largest isotropic coupling by at most 3%, though in three the gap closed, so a larger cell, which wasn't tried, might not hold the electron so. LAK's and HSE06's values are at r²SCAN's structure, and would differ at their own. No second code has repeated a film.", "lab_check": "Against the largest principal values at ten nuclei, of interstitial Zn in ZnSe, H in CaF₂, muonium in MgO and the radicals ZnH, GaO and InO, HSE06's median miss was 5%, with eight within 30%, which passes our bars of 15% and three quarters. r²SCAN's was 5%, and LAK's 6%. But the only Ga and In among them, in GaO and InO, were 46 and 68% too small in HSE06, 30 and 44% in r²SCAN, and 10 and 12% in LAK. We found no measured coupling of a vacancy, or in a film.", "series": "Hyperfine couplings: oxygen vacancies in amorphous In–Ga–Zn oxide (In:Ga:Zn = 2:1:1)", "cell": {"name": "cell 8, site 152", "atoms_with_no_defect": "In36 Ga18 Zn18 O99", "side_Å": 12.94, "film's_density_g/cm³": 6.1}, "charge": "+1", "metals_about_the_vacant_site_in_the_perfect_film": "In3Zn", "atoms_within_4_Å_of_the_defect_or_described_below,_by_their_numbers_in_this_cell,_xyz_in_Å": "the vacant site: 0.00 0.00 0.00; In 20: 1.37 -1.32 -0.25; O 154: -0.48 2.01 0.28; Zn 61: -1.66 1.04 -0.95; In 33: 0.30 1.05 1.98; In 19: 1.38 1.75 -0.92; O 108: 2.10 -0.34 1.53; O 159: -0.17 1.74 -2.33; O 113: 0.18 -2.54 -1.54; O 139: -1.92 -2.29 0.14; O 167: -1.96 -0.39 -2.31; O 157: -1.81 0.37 2.46; O 153: 2.12 2.13 1.18; Ga 41: -1.68 -2.16 -1.78; O 132: 1.03 -2.90 1.12; Ga 44: -0.78 -3.14 1.34; Zn 60: -0.35 0.32 -3.57; O 133: 3.17 0.88 -1.67; O 165: -3.36 1.59 -0.26; O 73: 0.61 0.01 3.77; In 22: 1.69 -1.93 2.95; In 8: -1.33 3.85 1.38; In 10: 2.77 -4.32 0.29", "electrons": "one more than O²⁻, OH⁻, H⁻ and H₂ need", "spin's_spread": {"r²SCAN": 0.05, "LAK": 0.046, "HSE06": 0.043}, "atom_with_the_most_spin_in_its_sphere": {"r²SCAN": "In 20", "LAK": "In 20", "HSE06": "In 20"}, "nuclei,_which_are_any_H_and_the_atoms_with_the_most_spin_or_contact_density": [{"nucleus": "¹¹⁵In of atom 20", "neighbours": "O at 2.11, 2.12, 2.14 and 2.16 Å; nearest metal Zn at 2.84 Å", "from_the_defect_Å": 1.92, "in_the_perfect_film": "O at 2.07, 2.15, 2.15, 2.17, 2.20 and 2.23 Å; nearest metal Zn at 2.86 Å", "moved_from_there_Å": 0.19, "spin_in_s,_p_and_d": {"r²SCAN": "0.091 0.071 0.009", "LAK": "0.099 0.081 0.005", "HSE06": "0.106 0.071 0.010"}, "isotropic_coupling_MHz": {"r²SCAN": 2824, "LAK": 2962, "HSE06": 2988}, "principal_values_MHz": {"r²SCAN": [2749, 2752, 2971], "LAK": [2876, 2885, 3126], "HSE06": [2905, 2912, 3147]}}, {"nucleus": "¹⁷O of atom 108", "neighbours_(and_how_many_O_each_metal_has)": "Ga at 2.04 Å (5 O), In at 2.16 Å (4 O), In at 2.17 Å (7 O), In at 2.32 Å (6 O)", "from_the_defect_Å": 2.62, "in_the_perfect_film": "Ga at 1.89 Å (5 O), In at 2.07 Å (7 O), In at 2.17 Å (6 O), In at 2.62 Å (7 O)", "moved_from_there_Å": 0.23, "spin_in_s,_p_and_d": {"r²SCAN": "0.009 0.091 0.000", "LAK": "0.009 0.094 0.000", "HSE06": "0.010 0.093 0.000"}, "isotropic_coupling_MHz": {"r²SCAN": -79, "LAK": -83, "HSE06": -83}, "principal_values_MHz": {"r²SCAN": [-62, -62, -114], "LAK": [-66, -67, -117], "HSE06": [-64, -64, -120]}}, {"nucleus": "¹⁷O of atom 113", "neighbours_(and_how_many_O_each_metal_has)": "Ga at 1.92 Å (4 O), Zn at 2.00 Å (4 O), In at 2.14 Å (4 O), Zn at 2.24 Å (5 O)", "from_the_defect_Å": 2.98, "in_the_perfect_film": "Ga at 1.88 Å (4 O), Zn at 1.98 Å (4 O), Zn at 2.15 Å (5 O), In at 2.23 Å (6 O)", "moved_from_there_Å": 0.15, "spin_in_s,_p_and_d": {"r²SCAN": "0.006 0.077 0.000", "LAK": "0.006 0.079 0.000", "HSE06": "0.006 0.075 0.000"}, "isotropic_coupling_MHz": {"r²SCAN": -48.4, "LAK": -50.7, "HSE06": -48.1}, "principal_values_MHz": {"r²SCAN": [-33.5, -33.7, -78.0], "LAK": [-36.5, -36.6, -79.2], "HSE06": [-33.3, -33.5, -77.4]}}, {"nucleus": "¹¹⁵In of atom 19", "neighbours": "O at 2.06, 2.09, 2.13, 2.23 and 2.26 Å; nearest metal Ga at 3.04 Å", "from_the_defect_Å": 2.41, "in_the_perfect_film": "O at 2.08, 2.08, 2.12, 2.23, 2.24 and 2.28 Å; nearest metal Zn at 2.94 Å", "moved_from_there_Å": 0.19, "spin_in_s,_p_and_d": {"r²SCAN": "0.018 0.017 0.011", "LAK": "0.017 0.018 0.011", "HSE06": "0.021 0.018 0.011"}, "isotropic_coupling_MHz": {"r²SCAN": 531, "LAK": 464, "HSE06": 563}, "principal_values_MHz": {"r²SCAN": [504, 507, 584], "LAK": [433, 436, 522], "HSE06": [533, 536, 620]}}, {"nucleus": "¹¹⁵In of atom 8", "neighbours": "O at 2.14, 2.19, 2.20, 2.22, 2.31 and 2.34 Å; nearest metal In at 3.30 Å", "from_the_defect_Å": 4.3, "in_the_perfect_film": "O at 2.04, 2.14, 2.19, 2.20, 2.22 and 2.53 Å; nearest metal In at 3.30 Å", "moved_from_there_Å": 0.13, "spin_in_s,_p_and_d": {"r²SCAN": "0.003 0.003 0.001", "LAK": "0.003 0.003 0.001", "HSE06": "0.003 0.002 0.001"}, "isotropic_coupling_MHz": {"r²SCAN": 97, "LAK": 80, "HSE06": 83}, "principal_values_MHz": {"r²SCAN": [94, 94, 103], "LAK": [77, 77, 86], "HSE06": [80, 80, 90]}}, {"nucleus": "¹¹⁵In of atom 10", "neighbours": "O at 2.10, 2.18, 2.18, 2.20, 2.29 and 2.39 Å; nearest metal In at 3.20 Å", "from_the_defect_Å": 5.14, "in_the_perfect_film": "O at 2.10, 2.14, 2.16, 2.20, 2.30 and 2.36 Å; nearest metal In at 3.19 Å", "moved_from_there_Å": 0.05, "spin_in_s,_p_and_d": {"r²SCAN": "0.002 0.000 0.000", "LAK": "0.002 0.000 0.000", "HSE06": "0.002 0.000 0.000"}, "isotropic_coupling_MHz": {"r²SCAN": 59.2, "LAK": 44.0, "HSE06": 51.0}, "principal_values_MHz": {"r²SCAN": [58.7, 58.7, 60.4], "LAK": [43.4, 43.5, 45.1], "HSE06": [50.3, 50.4, 52.2]}}], "ESR_pattern's_standard_deviation_mT": {"whole": {"r²SCAN": 295.4, "LAK": 308.1, "HSE06": 312.5}, "without_the_nucleus_that_adds_most": {"r²SCAN": 56.4, "LAK": 49.1, "HSE06": 59.1}}, "run_times": ["r²SCAN single point with spin, and hyperfine couplings, in VASP (170 atoms): 1,392 s on 16 vCPUs (Intel Xeon).", "LAK single point with spin, and hyperfine couplings, in VASP (170 atoms): 1,888 s on 16 vCPUs (AMD EPYC).", "HSE06 single point with spin, and hyperfine couplings, in VASP (170 atoms): 3,228 s on 32 vCPUs (Intel Xeon)."]}